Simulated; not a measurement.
{"formula": "CoNi3As2", "space_group": "Ibam", "property": "magnetic ground state among collinear orders", "method": {"name": "r²SCAN", "program": "dft", "known_error": "On metals of V to Ni other than oxides and halides in our tests, it told rightly whether a magnet has a net moment or is an antiferromagnet in 82 of 96, made strong magnets' net moments 14% too large on average, and gave moments to 13 of 22 that have no magnetic order. Its competing phases and elements may have used any of our builds. Put on one zero, their energies agreed within 0.13 meV per atom in nine of ten, but about one magnetic run in fifty ended in another state."}, "notes": ["The moments are spins alone, and a site's is that within a sphere whose radius is about 0.4 of its atom's shortest bond.", "r²SCAN puts the magnetic metals Cr, Fe and Co too low in energy beside many of their compounds, so one that has been made can seem unstable, most of all where that element is among its competing phases.", "Plain r²SCAN's moments in the antiferromagnetic metals that we tested were about right where the measured ones are large, but 1 to 2 μB too high where those are about 2 μB or less. Plain r²SCAN also gives moments, small or large, to many metals that have no magnetic order."], "caution": "Some of these results are doubtful; see the notes after them.", "values": {"magnetic_order": "antiferromagnetic", "kind_of_order_is_decided_in_this_method": false, "net_moment_μB_per_formula_unit": 0.0, "site_moments_μB": {"Co": [0.25, -0.25]}, "list_of_orders": [{"order": "the ground state's order (spins opposed in all of the Co–Co pairs at 2.54 Å and all at 6.26 Å)", "energy_meV_per_magnetic_atom": -0.8}, {"order": "no moments", "energy_meV_per_magnetic_atom": 0}]}, "structure": {"cell": {"a": 5.049, "b": 11.465, "c": 5.084}, "sites": [["Co", "4a", 0, 0, 0.25], ["Ni", "4b", 0.5, 0, 0.25], ["Ni", "8j", 0.245, 0.3303, 0], ["As", "8j", 0.2414, 0.1316, 0]], "relaxed_in": "r²SCAN", "starting_structure": "a calculated one from the Alexandria database"}, "ground_state": {"method": "r²SCAN", "program": "dft", "energy_above_hull_meV_per_atom": 71}, "notes_on_the_results": {"notes": ["By their coarse meshes of k-points, the list's energies can be several meV off.", "The magnetic order is undecided, since the lowest states are too close to rank with confidence. The values are for one of them. Spins are opposed in all of the Co–Co pairs at 2.54 Å. The spins form alternating (011) layers, 2.3 Å apart. DFT often gives a metal weak moments that the real one lacks, so this one's may not be real.", "This is the lowest state found from nine collinear starts. The list's distances and energies, per Co, are from rougher runs with fewer k-points, on the structure relaxed from parallel spins. With the full k-points, and relaxed only where that promised a gain, this state lies 0.3 meV per Co below the state without moments. Relaxing this order promised next to no gain, so its structure is the one to which the parallel start relaxed."]}}